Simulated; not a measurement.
{"formula": "Tl2MnCrF6", "space_group": "I4/mmm", "property": "band gap", "method": {"name": "HSE06, without phonons or spin–orbit coupling, but for the values that name the coupling", "program": "dft", "known_error": "In our tests on 44 magnetic insulators of 3d metals, HSE06 missed the measured gap, mostly an edge of absorption, by 0.7 eV on average, and was usually too wide."}, "notes": ["Whether the gap is direct is judged in the zone of the magnetic cell, which is twice as large as the crystal's primitive cell and folds its bands.", "Excitations within a partly filled d shell can absorb light far below this gap.", "That is with the moments along c, and is only an estimate, since a magnet's band edges may be other states in the two methods.", "The remaining notes are on the crystal's structure and ground state.", "r²SCAN+U can choose the wrong magnetic order, or give one to a crystal that really has none."], "values": {"band_gap_eV": 2.56, "gap_type": "indirect", "least_direct_gap_eV": 2.68, "band_gap_with_spin_orbit_eV": 2.4, "sizes_of_the_largest_moments_within_atomic_spheres_μB": {"Mn": 4.22, "Cr": 3.14}}, "structure": {"cell": {"a": 5.837, "c": 9.017}, "sites": [["Tl", "4d", 0, 0.5, 0.25], ["Mn", "2a", 0, 0, 0], ["Cr", "2b", 0, 0, 0.5], ["F", "4e", 0, 0, 0.2301], ["F", "8h", 0.2587, 0.2587, 0]], "relaxed_in": "r²SCAN+U (U = 1.7 eV on Mn and 1 eV on Cr)", "starting_structure": "a calculated one from the Alexandria database"}, "ground_state": {"method": "r²SCAN+U", "program": "dft", "energy_above_hull_meV_per_atom": 25, "band_gap_eV": 1.33, "band_gap_with_spin_orbit_eV": 1.17, "magnetic_order": "antiferromagnetic"}, "notes_on_the_results": {"notes": ["The gap with spin–orbit coupling is HSE06's, less the 0.16 eV that the coupling takes from the gap in r²SCAN+U on this structure."]}, "run_times": {"this_property": ["HSE06 single point (20 atoms, 32 k-points, spin-polarised): 42 s on 16 vCPUs (Intel Xeon)."]}}